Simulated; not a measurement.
{"molecule": "MoF5Cl", "what": "How chloropentafluoromolybdenum ionises, takes up an electron and breaks into ions, in the gas", "formula": "ClF5Mo", "about": "Each species is calculated as one molecule in vacuum, in its lowest form found. Molecules are chosen to fill series, and some have never been made.", "series": ["The ions of MF5Cl, in the gas", "The ions of MoF5X, in the gas", "The ions of MoFₙCl, in the gas", "The ions of MoF₆₋ₙClₙ, in the gas", "Ions by the loss of F from MF5Cl, in the gas", "Ions by the loss of F from MoF5X, in the gas", "Ions by the loss of F from MoFₙCl, in the gas", "Ions by the loss of F from MoF₆₋ₙClₙ, in the gas", "Ions by the loss of Cl from MF5Cl, in the gas", "Ions by the loss of X from MoF5X, in the gas", "Ions by the loss of Cl from MoFₙCl, in the gas", "Ions by the loss of Cl from MoF₆₋ₙClₙ, in the gas"], "method": {"program": "PySCF 2.15.1, with density fitting. Our own code converges most of its orbitals, by direct minimisation, moves the atoms, and does some of its sums in a faster order.", "structures": "Relaxed in ωB97X-D3(BJ) and def2-TZVP (def2-SVP on C and H past 12 atoms), with core potentials beyond Kr, and with diffuse s and p functions for an anion. Differences of its forces gave the harmonic vibrations. Hirshfeld's charges and spins rest on spherical, spin-restricted Hartree–Fock atoms in their ground configurations, with fractional fillings.", "search": "A neutral's shapes, conformers and spins were searched with the learned potential OrbMol-v2, and then with DFT. Each ion was relaxed in its likely spins, first in def2-SVP, from the neutral's structure, from forms that the potential proposed and, with up to 8 atoms, from stretched and bent ones. It's the lowest form that any start reached, even if its bonds changed. Other isomers weren't searched for, and may lie lower.", "energies": "Differences of single points on those structures, with all electrons and scalar relativity (X2C), in x2c-TZVPPall with diffuse s, p and d functions (on H, x2c-TZVPall with a diffuse s). Each electronic state is the lowest found in ωB97X-D3(BJ), and the other methods start from it. Open shells are unrestricted, and so is a singlet where that was found to lower it. The main method is ωB97M-V, whose VV10 term is added after convergence, and B2GP-PLYP is a double hybrid. Each species has the spin that is lowest in ωB97M-V, unless all three other functionals put another lower. PBE0, and r²SCAN more so, tend to spread a hole or an extra electron too widely, which makes such ions too stable. An anion counts only if it holds its electron, in ωB97M-V and at its own structure, since the energy of one that doesn't depends on the basis.", "CCSD(T)": "On BHandHLYP's determinant of the same state, in x2c-QZVPPall with diffuse s to f functions (on H, x2c-TZVPPall with diffuse s and p). The empty orbitals are cut to the natural ones with fillings over about 10⁻⁴, and MP2 adds the rest. The valence is correlated, with the outer core of groups 1 to 12 and the filled d shell of groups 13 and 14. It isn't extrapolated to a complete basis.", "shared_terms": "Every method's value includes the same spin–orbit shift, from two-component X2C with Boettger's screening, in a split-valence basis, with 30% exact and 70% non-collinear Slater exchange, whose spin part is scaled where a transition metal's spin would otherwise change. In tests that scaling itself lowered a state by up to 0.14 eV (2% of an ionisation energy), and which states had it isn't recorded. The shift can also miss much of a degenerate level's lowering, which matters most in small radicals of heavy metals. Adiabatic values and thresholds are for 0 K, with the same unscaled zero-point energies. Vertical ones have none. An affinity is positive where the anion lies below the neutral.", "neutrals_whose_search_was_refined_in_PBE0-D3(BJ)_in_dft": ["MoF5Cl", "MoF4Cl", "MoF5"]}, "checks_against_measurements": ["On 24 measured vertical ionisation energies of transition metals' compounds (d⁰ and d¹⁰ halides and oxides, metallocenes and two carbonyls), ωB97M-V is off by a mean of 0.22 eV (2.3%), which passes the limit of 5% that was set beforehand, as do its trends. It had no case like this one, so this counts as unchecked.", "On 23 measured adiabatic ionisation energies of transition metals' compounds (small oxides, carbonyls, Cp compounds and three monofluorides), ωB97M-V is off by a mean of 0.22 eV (2.9%), which passes the limit of 5% that was set beforehand, as do its trends. It had no case like this one, so this counts as unchecked.", "On 36 measured adiabatic electron affinities of transition metals' compounds (mostly oxides and carbonyls, with only two halides), ωB97M-V is off by a mean of 0.20 eV (9.8%), which passes the limit of 12% that was set beforehand, as do its trends. It had no case like this one, so this counts as unchecked.", "On 14 measured vertical detachment energies (two thirds of them of metal halides' closed-shell anions), ωB97M-V is off by a mean of 0.13 eV (2.7%), but that is too few to judge. It gave no value for 1 more. Its mean signed error is -2.0%, and its largest is 0.22 eV. Its differences between related molecules are 17% off, and 5 of the 5 that are clearly not zero have the right sign. The other methods' mean errors are PBE0-D3(BJ) 11.1% on 14, r²SCAN-D4 15.0% on 14, B2GP-PLYP-D3(BJ) 5.4% on 14, CCSD(T) 1.2% on 14.", "On 16 measured thresholds of dissociative ionisation (of halomethanes, three hydrides and three carbonyls), ωB97M-V is off by a mean of 0.25 eV (2.1%), which passes the limit of 3% that was set beforehand, as do its trends. It had no case like this one, so this counts as unchecked.", "Vertical affinities and the other thresholds have no check of their own."], "check_of_the_search": "120 of these molecules, of up to 25 atoms, were drawn at random and calculated again from other starts, with twice the search. Of 63 main-group ones, 59 kept their ionisation energies and adiabatic affinity within 0.05 eV (about 0.5% of an ionisation energy), and in 1 a value changed by over 0.2 eV or only one search found the ion. Of 57 with a transition metal, 54 kept their ionisation energies and adiabatic affinity within 0.05 eV (about 0.5% of an ionisation energy), and in none a value changed by over 0.2 eV or only one search found the ion.", "check_in_a_second_code": "Psi4 1.11 repeated ωB97M-V's single points for 56 small molecules drawn at random, from its own first guess and with no search for the electronic state. Of 99 adiabatic ionisation energies and affinities, 88 agree within 0.02 eV (about 0.2% of an ionisation energy, or 1% of an affinity), and 9 differ by over 0.1 eV. In 8 of those Psi4's total energies are the higher, as they would be if it stopped in a higher state. The median difference is 0.3 meV. ", "doubts": ["Some of these results are doubtful; see the notes after them."], "ionisation": {"vertical_ionisation_energy": {"eV": {"ωB97M-V": 12.82, "PBE0-D3(BJ)": 12.77, "r²SCAN-D4": 12.63, "B2GP-PLYP-D3(BJ)": 12.75, "CCSD(T)": 12.81}, "agreement": "They agree on its sign, and span 0.19 eV (1% of ωB97M-V's).", "of_which_eV": {"spin–orbit": -0.04}}, "adiabatic_ionisation_energy": {"eV": {"ωB97M-V": 11.46, "PBE0-D3(BJ)": 11.5, "r²SCAN-D4": 11.54, "B2GP-PLYP-D3(BJ)": 11.5, "CCSD(T)": 11.52}, "agreement": "They agree on its sign, and span 0.08 eV (1% of ωB97M-V's).", "of_which_eV": {"zero-point": 0.01, "spin–orbit": -0.03}}, "the_ion's_relaxation_from_the_neutral's_structure_in_ωB97M-V_eV": -1.38, "the_orbital_that_is_emptied_in_ωB97M-V": {"percent_on": {"Cl 3p": 85, "F 2p": 11}, "rms_radius_Å": 1.4, "without_that_electron_it_is_a": "doublet"}}, "attachment": {"vertical_electron_affinity": {"eV": {"ωB97M-V": 4.1, "PBE0-D3(BJ)": 3.85, "r²SCAN-D4": 3.36, "B2GP-PLYP-D3(BJ)": 3.73, "CCSD(T)": 3.94}, "agreement": "They agree on its sign, and span 0.74 eV (18% of ωB97M-V's).", "of_which_eV": {"spin–orbit": 0.05}}, "adiabatic_electron_affinity": {"eV": {"ωB97M-V": 4.54, "PBE0-D3(BJ)": 4.26, "r²SCAN-D4": 3.86, "B2GP-PLYP-D3(BJ)": 4.19, "CCSD(T)": 4.39}, "agreement": "They agree on its sign, and span 0.68 eV (15% of ωB97M-V's).", "of_which_eV": {"zero-point": 0.05, "spin–orbit": 0.02}}, "anion's_vertical_detachment_energy": {"eV": {"ωB97M-V": 4.92, "PBE0-D3(BJ)": 4.61, "r²SCAN-D4": 4.03, "B2GP-PLYP-D3(BJ)": 4.41, "CCSD(T)": 4.67}, "agreement": "They agree on its sign, and span 0.89 eV (18% of ωB97M-V's).", "of_which_eV": {"spin–orbit": 0.02}}, "the_ion's_relaxation_from_the_neutral's_structure_in_ωB97M-V_eV": -0.42, "the_extra_electron's_orbital_in_the_relaxed_anion_in_ωB97M-V": {"percent_on": {"Mo 4d": 61, "F 2p": 23, "Cl 3p": 10, "beyond the free atoms' filled and partly filled shells": 6}, "rms_radius_Å": 1.4, "without_that_electron_it_is_a": "singlet"}}, "breaking": {"a_threshold_is": "The least energy that an electron has to bring, for two parts at rest in their lowest forms. An ion can appear later than that, since no barrier or rate of breaking is calculated, and attachment happens only at the molecule's resonances, which aren't calculated either. A negative threshold means that the step gives out energy. To break a bond into neutrals or an ion pair, an electron usually has to excite the molecule first, which can take several eV more than the energy given. Only the breaks that are listed were calculated, and another, such as one within a ligand or the loss of H2 or HX, may need less.", "breaks": [{"parts": [{"species": "MoF4Cl", "name": "chlorotetrafluoromolybdenum", "spins": {"MoF4Cl": "doublet", "MoF4Cl⁺": "singlet", "MoF4Cl⁻": "triplet"}, "in_ωB97M-V_eV": {"adiabatic ionisation energy": 9.94, "adiabatic electron affinity": 3.7}}, {"species": "F", "name": "fluorine atom", "spins": {"F": "doublet", "F⁺": "triplet", "F⁻": "singlet"}, "in_ωB97M-V_eV": {"adiabatic ionisation energy": 17.43, "adiabatic electron affinity": 3.34}}], "thresholds": [{"bond dissociation energy at 0 K": "MoF5Cl → MoF4Cl + F", "eV": {"ωB97M-V": 3.2, "PBE0-D3(BJ)": 3.3, "r²SCAN-D4": 3.87, "B2GP-PLYP-D3(BJ)": 3.49, "CCSD(T)": 3.39}, "agreement": "They agree on its sign, and span 0.67 eV (21% of ωB97M-V's).", "of_which_eV": {"zero-point": -0.08, "spin–orbit": -0.01}}, {"dissociative ionisation": "e⁻ + MoF5Cl → MoF4Cl⁺ + F + 2 e⁻", "eV": {"ωB97M-V": 13.15, "PBE0-D3(BJ)": 13.06, "r²SCAN-D4": 13.25, "B2GP-PLYP-D3(BJ)": 13.11, "CCSD(T)": 13.17}, "agreement": "They agree on its sign, and span 0.19 eV (1% of ωB97M-V's).", "of_which_eV": {"zero-point": -0.04, "spin–orbit": 0.0}, "dissociation_energy_of_MoF5Cl⁺_into_these_in_ωB97M-V_eV": 1.69}, {"dissociative ionisation": "e⁻ + MoF5Cl → MoF4Cl + F⁺ + 2 e⁻", "eV": {"ωB97M-V": 20.63, "PBE0-D3(BJ)": 20.73, "r²SCAN-D4": 21.39, "B2GP-PLYP-D3(BJ)": 20.86, "CCSD(T)": 20.72}, "agreement": "They agree on its sign, and span 0.76 eV (4% of ωB97M-V's).", "of_which_eV": {"zero-point": -0.08, "spin–orbit": -0.01}, "dissociation_energy_of_MoF5Cl⁺_into_these_in_ωB97M-V_eV": 9.18}, {"dissociative attachment": "e⁻ + MoF5Cl → MoF4Cl⁻ + F", "eV": {"ωB97M-V": -0.5, "PBE0-D3(BJ)": -0.2, "r²SCAN-D4": 0.65, "B2GP-PLYP-D3(BJ)": -0.04, "CCSD(T)": -0.26}, "agreement": "They disagree on its sign, and span 1.15 eV (230% of ωB97M-V's).", "of_which_eV": {"zero-point": -0.11, "spin–orbit": -0.01}, "dissociation_energy_of_MoF5Cl⁻_into_these_in_ωB97M-V_eV": 4.05}, {"dissociative attachment": "e⁻ + MoF5Cl → MoF4Cl + F⁻", "eV": {"ωB97M-V": -0.13, "PBE0-D3(BJ)": 0.08, "r²SCAN-D4": 0.58, "B2GP-PLYP-D3(BJ)": 0.13, "CCSD(T)": 0.05}, "agreement": "They disagree on its sign, and span 0.71 eV (546% of ωB97M-V's).", "of_which_eV": {"zero-point": -0.08, "spin–orbit": -0.01}, "dissociation_energy_of_MoF5Cl⁻_into_these_in_ωB97M-V_eV": 4.41}, {"ion pair": "e⁻ + MoF5Cl → MoF4Cl⁺ + F⁻ + e⁻", "eV": {"ωB97M-V": 9.81, "PBE0-D3(BJ)": 9.84, "r²SCAN-D4": 9.97, "B2GP-PLYP-D3(BJ)": 9.76, "CCSD(T)": 9.83}, "agreement": "They agree on its sign, and span 0.21 eV (2% of ωB97M-V's).", "of_which_eV": {"zero-point": -0.04, "spin–orbit": 0.0}}]}, {"parts": [{"species": "MoF5", "name": "molybdenum pentafluoride", "spins": {"MoF5": "doublet", "MoF5⁺": "singlet", "MoF5⁻": "triplet"}, "in_ωB97M-V_eV": {"adiabatic ionisation energy": 10.23, "adiabatic electron affinity": 3.35}}, {"species": "Cl", "name": "chlorine atom", "spins": {"Cl": "doublet", "Cl⁺": "triplet", "Cl⁻": "singlet"}, "in_ωB97M-V_eV": {"adiabatic ionisation energy": 12.99, "adiabatic electron affinity": 3.59}}], "thresholds": [{"bond dissociation energy at 0 K": "MoF5Cl → MoF5 + Cl", "eV": {"ωB97M-V": 1.81, "PBE0-D3(BJ)": 2.03, "r²SCAN-D4": 2.53, "B2GP-PLYP-D3(BJ)": 2.16, "CCSD(T)": 2.03}, "agreement": "They agree on its sign, and span 0.72 eV (40% of ωB97M-V's).", "of_which_eV": {"zero-point": -0.07, "spin–orbit": -0.05}}, {"dissociative ionisation": "e⁻ + MoF5Cl → MoF5⁺ + Cl + 2 e⁻", "eV": {"ωB97M-V": 12.04, "PBE0-D3(BJ)": 12.1, "r²SCAN-D4": 12.2, "B2GP-PLYP-D3(BJ)": 12.13, "CCSD(T)": 12.13}, "agreement": "They agree on its sign, and span 0.16 eV (1% of ωB97M-V's).", "of_which_eV": {"zero-point": -0.02, "spin–orbit": -0.04}, "dissociation_energy_of_MoF5Cl⁺_into_these_in_ωB97M-V_eV": 0.59}, {"dissociative ionisation": "e⁻ + MoF5Cl → MoF5 + Cl⁺ + 2 e⁻", "eV": {"ωB97M-V": 14.8, "PBE0-D3(BJ)": 15.0, "r²SCAN-D4": 15.55, "B2GP-PLYP-D3(BJ)": 15.05, "CCSD(T)": 14.93}, "agreement": "They agree on its sign, and span 0.75 eV (5% of ωB97M-V's).", "of_which_eV": {"zero-point": -0.07, "spin–orbit": -0.03}, "dissociation_energy_of_MoF5Cl⁺_into_these_in_ωB97M-V_eV": 3.34}, {"dissociative attachment": "e⁻ + MoF5Cl → MoF5⁻ + Cl", "eV": {"ωB97M-V": -1.53, "PBE0-D3(BJ)": -1.14, "r²SCAN-D4": -0.36, "B2GP-PLYP-D3(BJ)": -1.09, "CCSD(T)": -1.34}, "agreement": "They agree on its sign, and span 1.17 eV (76% of ωB97M-V's).", "of_which_eV": {"zero-point": -0.1, "spin–orbit": -0.04}, "dissociation_energy_of_MoF5Cl⁻_into_these_in_ωB97M-V_eV": 3.01}, {"dissociative attachment": "e⁻ + MoF5Cl → MoF5 + Cl⁻", "eV": {"ωB97M-V": -1.77, "PBE0-D3(BJ)": -1.49, "r²SCAN-D4": -1.04, "B2GP-PLYP-D3(BJ)": -1.35, "CCSD(T)": -1.5}, "agreement": "They agree on its sign, and span 0.73 eV (41% of ωB97M-V's).", "of_which_eV": {"zero-point": -0.07, "spin–orbit": -0.01}, "dissociation_energy_of_MoF5Cl⁻_into_these_in_ωB97M-V_eV": 2.77}, {"ion pair": "e⁻ + MoF5Cl → MoF5⁺ + Cl⁻ + e⁻", "eV": {"ωB97M-V": 8.46, "PBE0-D3(BJ)": 8.58, "r²SCAN-D4": 8.63, "B2GP-PLYP-D3(BJ)": 8.62, "CCSD(T)": 8.6}, "agreement": "They agree on its sign, and span 0.17 eV (2% of ωB97M-V's).", "of_which_eV": {"zero-point": -0.02, "spin–orbit": 0.0}}]}], "notes": ["In ωB97M-V the lowest dissociative ionisation here is e⁻ + MoF5Cl → MoF5⁺ + Cl + 2 e⁻, at 12.04 eV. It's the lowest in the other methods too.", "In ωB97M-V the lowest dissociative attachment here is e⁻ + MoF5Cl → MoF5 + Cl⁻, at -1.77 eV. It's the lowest in the other methods too."]}, "structures": [{"species": "MoF5Cl", "spin": "singlet", "in_ωB97X-D3(BJ)": {"parts": [{"part": "Mo", "count": 1, "Hirshfeld_charge_e": 1.06}, {"part": "F", "count": 5, "distances_Å": {"Mo–F": 1.82}, "Hirshfeld_charge_e": -0.19}, {"part": "Cl", "count": 1, "distances_Å": {"Mo–Cl": 2.239}, "Hirshfeld_charge_e": -0.1}], "angles_degrees": {"Cl–Mo–F": [91, 180], "F–Mo–F": [89, 90, 177]}, "zero_point_energy_eV": 0.371, "harmonic_wavenumbers_cm⁻¹": "102 106 125 233 234 263 305 305 312 424 653 679 743 745 752", "atoms_Å": "Mo 0.000 0.000 0.000; F 0.746 1.420 -0.858; F 0.491 -1.084 -1.376; F -0.560 1.100 1.336; F -1.564 0.343 -0.880; F -0.820 -1.405 0.816; Cl 1.914 -0.421 1.082"}}, {"species": "MoF5Cl⁺", "spin": "doublet", "⟨S²⟩_in_ωB97M-V": 0.75, "starts_relaxed": {"by the learned potential": 18, "by DFT": 7}, "in_ωB97X-D3(BJ)": {"parts": [{"part": "Mo", "count": 1, "Hirshfeld_charge_e": 1.23, "Hirshfeld_spin": 0.01}, {"part": "F", "count": 4, "distances_Å": {"Mo–F": 1.786}, "Hirshfeld_charge_e": -0.11, "Hirshfeld_spin": 0.01}, {"part": "F", "count": 1, "distances_Å": {"Mo–F": 1.752}, "Hirshfeld_charge_e": -0.06, "Hirshfeld_spin": 0.0}, {"part": "Cl", "count": 1, "distances_Å": {"Mo–Cl": 2.703}, "Hirshfeld_charge_e": 0.29, "Hirshfeld_spin": 0.98}], "angles_degrees": {"Cl–Mo–F": [77, 81, 180], "F–Mo–F": [88, 99, 103, 153, 163]}, "zero_point_energy_eV": 0.379, "harmonic_wavenumbers_cm⁻¹": "113 122 128 181 206 247 249 263 267 355 710 800 804 815 846", "atoms_Å": "Mo 0.000 0.000 0.000; F 1.091 1.287 -0.585; F 0.804 -1.114 -1.140; F -0.348 1.027 1.419; F -1.477 0.280 -0.901; F -0.393 -1.420 1.010; Cl 2.280 -0.430 1.388"}}, {"species": "MoF5Cl⁻", "spin": "doublet", "⟨S²⟩_in_ωB97M-V": 0.75, "starts_relaxed": {"by the learned potential": 18, "by DFT": 7}, "in_ωB97X-D3(BJ)": {"parts": [{"part": "Mo", "count": 1, "Hirshfeld_charge_e": 0.84, "Hirshfeld_spin": 0.79}, {"part": "F", "count": 2, "distances_Å": {"Mo–F": 1.844}, "Hirshfeld_charge_e": -0.26, "Hirshfeld_spin": -0.01}, {"part": "F", "count": 3, "distances_Å": {"Mo–F": 1.896}, "Hirshfeld_charge_e": -0.32, "Hirshfeld_spin": 0.06}, {"part": "Cl", "count": 1, "distances_Å": {"Mo–Cl": 2.359}, "Hirshfeld_charge_e": -0.36, "Hirshfeld_spin": 0.04}], "angles_degrees": {"Cl–Mo–F": [90, 91, 180], "F–Mo–F": [89, 90, 178, 180]}, "zero_point_energy_eV": 0.322, "harmonic_wavenumbers_cm⁻¹": "98 101 138 152 205 208 245 262 266 344 578 601 632 677 684", "atoms_Å": "Mo 0.000 0.000 0.000; F 0.405 1.436 -1.083; F 0.570 -1.187 -1.364; F -0.627 1.186 1.339; F -1.748 -0.056 -0.723; F -0.403 -1.438 1.080; Cl 2.176 0.070 0.909"}}], "notes_on_the_results": {"doubts": ["CCSD(T) is unsure, since its triples move it by 1.13 eV for e⁻ + MoF5Cl → MoF5⁻ + Cl (and over 0.6 eV for the adiabatic electron affinity, the vertical electron affinity, the anion's vertical detachment energy and 6 more thresholds)."]}, "run_times": ["ωB97X-D3(BJ) relaxations of a neutral species, with its vibrations, and its single points in four functionals and with spin–orbit coupling, and its ions at that structure, its Hartree–Fock orbitals and its dipole in small fields, in PySCF, 2 runs (6 to 7 atoms): 627 to 799 s each on 8 vCPUs (AMD EPYC).", "CCSD(T) in a quadruple-zeta basis, in PySCF, 18 runs (6 to 7 atoms): 188 to 4,336 s each on 32 vCPUs (AMD EPYC, Intel Xeon).", "search over the ions' shapes, conformers and spins, with the learned potential OrbMol-v2, 3 runs (6 to 7 atoms): 21 to 24 s each on 4 vCPUs (AMD EPYC, Intel Xeon).", "ωB97X-D3(BJ) relaxations of a cation, with its vibrations, and its single points in four functionals and with spin–orbit coupling, in PySCF, 2 runs (6 to 7 atoms): 615 to 1,176 s each on 8 vCPUs (AMD EPYC).", "ωB97X-D3(BJ) relaxations of an anion, with its vibrations, and its single points in four functionals and with spin–orbit coupling, in PySCF, 2 runs (6 to 7 atoms): 1,242 to 1,338 s each on 8 vCPUs (Intel Xeon).", "ωB97X-D3(BJ) relaxations of a neutral species, with its vibrations, and its single points in four functionals and with spin–orbit coupling, and its ions at that structure, its Hartree–Fock orbitals and its dipole in small fields, in PySCF, 3 runs (1 to 6 atoms): 14 to 925 s each on 4 vCPUs (AMD EPYC).", "CCSD(T) in a quadruple-zeta basis, in PySCF, 6 runs (1 atoms): 6 to 10 s each on 4 vCPUs (AMD EPYC).", "ωB97X-D3(BJ) relaxations of a cation, with its vibrations, and its single points in four functionals and with spin–orbit coupling, in PySCF, 3 runs (1 to 6 atoms): 10 to 471 s each on 4 vCPUs (AMD EPYC).", "ωB97X-D3(BJ) relaxations of an anion, with its vibrations, and its single points in four functionals and with spin–orbit coupling, in PySCF, 3 runs (1 to 6 atoms): 13 to 2,392 s each on 4 vCPUs (AMD EPYC)."]}